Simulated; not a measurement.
{"title": "SiCl₄(g) + H* → SiCl₃* + HCl(g), at a surface Si atom that is rebonded to a step on H-covered Si(001)-2×1 with rebonded SB steps", "sort": "exchange with a surface group", "process": "epitaxy on Si from the vapour, or its doping, pretreatment or contamination", "equation": "SiCl₄(g) + H* → SiCl₃* + HCl(g)", "surface": "H-covered Si(001)-2×1 with rebonded SB steps: a strip of the top layer, three dimers long, that repeats every eight surface spacings. The steps cross its dimer rows, and the lower terrace's first atoms are bonded to their edges. Each dangling bond bears H. The site is a surface Si atom that is rebonded to a step. In the equation, * marks a group on the surface.", "molecules": ["silicon tetrachloride"], "series": [{"series": "exchange with a surface group, as the face changes (reaction: SiCl₄(g) + H* → SiCl₃* + HCl(g); crystal: Si; cover of the other sites: H)", "what_changes": "the face", "here": "(001)-2×1 with rebonded SB steps, at a surface Si atom that is rebonded to a step"}, {"series": "exchange with a surface group, as the reaction changes (crystal: Si; face: (001)-2×1 with rebonded SB steps; cover of the other sites: H; at a surface Si atom that is rebonded to a step)", "what_changes": "the reaction", "here": "SiCl₄(g) + H* → SiCl₃* + HCl(g)"}], "method": {"slab": "The slab has 7 atomic layers, and was built at the bulk's r²SCAN+rVV10 lattice constants. Its lowest two layers are held, as is the underside's ending of H. The top's reconstruction and cover were chosen, and weren't tested against others. For this record DFT relaxed all but the 128 held atoms of the slab's 296 (Si₂₀₄H₉₂), in a periodic cell of 15.37 by 30.75 Å at 90° (4.73 nm²) that is 27.5 Å high.", "dft": "Plane-wave PAW DFT in our DFT code, with a cutoff of 510 eV (around which the plane waves fade out), the single k-point (0.25, 0.25), Gaussian smearing of 0.02 eV and a dipole correction. Each gas is one molecule in a box, at the same cutoff. Structures were converged on r²SCAN+rVV10's own forces, to 0.03 eV/Å unless a doubt says otherwise, by our optimiser, in which a learned potential only chooses the next point. Each energy is then a single point with a search for lower electronic states, magnetic ones included. The values in HSE06-D3(BJ), rev-vdW-DF2, RPBE and ωB97M-V are such single points on r²SCAN+rVV10's structures, and not those methods' own minima or saddles. RPBE has no dispersion term, so can put a state that dispersion binds, as it does a large adsorbed molecule, far too high.", "search": "Paths were searched with the potential PET-MAD (PET-MAD-S 1.6, learned from r²SCAN without spin), with D3(BJ) added. From 1 choice of reacting atoms it relaxed 112 poses with the bonds half made, tried to climb from 16 of them to saddles, and drove the bonds from 10 other starts, and found 6 paths, repeats included. 2 of the lowest paths were then tried in DFT. The record gives one that runs downhill from the gas if there is one, and otherwise the lowest, preferring those without side reactions. Each saddle has a negative curvature in DFT, and was followed down on both sides. A lower path, or another reaction altogether, may exist. Any barrier between the gas and the path's start wasn't searched for in DFT.", "zero_point_terms": "They are harmonic, from the vibrations of 10 atoms at and around the reacting bonds, with all the others held. Each is for r²SCAN+rVV10's own states, and needn't suit a method whose value is between others.", "warnings": "The optimiser's points go through the program's interface for dynamics, which can warn of a trajectory's energy whenever the search jumps to an unrelated structure. A real change of electronic state at a given structure shows against its single point, and is then listed as a doubt."}, "known_errors": ["This sort of step hasn't been checked against measurements. Where 17 of our saddles' energies from the gas were set against experiments, mostly for small molecules on silicon and metals, r²SCAN+rVV10 was off by 0.38 eV on average (70% of their mean size), and too low in 16. On the same structures the error was 0.30 eV (55%) in rev-vdW-DF2, 0.28 eV (51%) in RPBE.", "In 94 random steps of this kind, a second search with two to four times the tries found a path more than 0.1 eV lower, or one with no barrier, in 6, where barriers averaged 1.0 eV. Six slower ones hadn't ended, and neither search can find a mechanism that wasn't among its routes.", "On our structures, mostly of non-metals, VASP's single points repeated 133 of r²SCAN+rVV10's barriers to 0.008 eV on average (1% of their mean size), and 159 reaction energies to 0.012 eV (1%). A finer k-mesh moved such values by under 0.01 eV on average (under 1%), and by 0.17 eV at most.", "Energies are electronic ones, extrapolated to no smearing, with no zero-point, thermal or entropy terms and no spin–orbit coupling. They hold for this slab and coverage, and the slab's size wasn't varied for this case."], "doubts": ["Some of these results are doubtful; see the notes after them."], "reacting_bonds": {"site_and_mechanism": "the two bonds swap partners", "bonds_to_form": ["Si297–Si23", "Cl298–H295"], "bonds_to_break": ["Si297–Cl298", "Si23–H295"]}, "outcome": "Two saddles were found on the path.", "values": [{"quantity": "barrier", "definition": "The energy of saddle 2 less that of the path's start. It's the path's largest rise from a minimum to a later saddle.", "eV": {"r²SCAN+rVV10": 2.01, "HSE06-D3(BJ)": 1.95, "rev-vdW-DF2": 1.79, "RPBE": 2.28, "ωB97M-V": 2.22}, "agreement": "The slab's 4 methods with dispersion span 0.43 eV, or 21% of r²SCAN+rVV10's value.", "zero_point_term_to_add_eV": {"r²SCAN+rVV10": -0.08}}, {"quantity": "saddle's energy from the gas", "definition": "The energy of saddle 2 less that of the reactants apart. It's negative where the saddle lies below the gas's level.", "eV": {"r²SCAN+rVV10": 1.64, "HSE06-D3(BJ)": 1.45, "rev-vdW-DF2": 1.43, "RPBE": 2.54, "ωB97M-V": 1.75}, "agreement": "The slab's 4 methods with dispersion agree on the sign, and span 0.32 eV, or 20% of r²SCAN+rVV10's value. RPBE, without dispersion, has the same sign as r²SCAN+rVV10.", "zero_point_term_to_add_eV": {"r²SCAN+rVV10": -0.06}}, {"quantity": "reverse barrier", "definition": "The energy of saddle 2 less that of the path's end. It's the largest such rise on the way back from the path's end.", "eV": {"r²SCAN+rVV10": 1.5, "HSE06-D3(BJ)": 1.62, "rev-vdW-DF2": 1.4, "RPBE": 1.59, "ωB97M-V": 1.71}, "agreement": "The slab's 4 methods with dispersion span 0.31 eV, or 21% of r²SCAN+rVV10's value.", "zero_point_term_to_add_eV": {"r²SCAN+rVV10": -0.05}}, {"quantity": "largest rise", "definition": "Each method's own largest rise from one state to a later one, between the reactants and the products, among the states that it calculated. In r²SCAN+rVV10 it's from the path's start to saddle 2.", "eV": {"r²SCAN+rVV10": 2.01, "HSE06-D3(BJ)": 1.95, "rev-vdW-DF2": 1.79, "RPBE": 2.54, "ωB97M-V": 2.22}, "agreement": "The slab's 4 methods with dispersion span 0.43 eV, or 21% of r²SCAN+rVV10's value.", "zero_point_term_to_add_eV": {"r²SCAN+rVV10": -0.08}}, {"quantity": "adsorption energy", "definition": "The energy of the path's start less that of the reactants apart. It's negative where the gas binds, before it reacts. Only places near the reacting sites were searched.", "eV": {"r²SCAN+rVV10": -0.37, "HSE06-D3(BJ)": -0.5, "rev-vdW-DF2": -0.36, "RPBE": 0.26, "ωB97M-V": -0.48}, "agreement": "The slab's 4 methods with dispersion agree on the sign, and span 0.14 eV, or 38% of r²SCAN+rVV10's value. RPBE, without dispersion, has the opposite sign to r²SCAN+rVV10.", "zero_point_term_to_add_eV": {"r²SCAN+rVV10": 0.01}}, {"quantity": "reaction energy", "definition": "The energy of the products apart less that of the reactants apart. It's negative where the step releases energy. The surface after was relaxed from this path's end, and may not be in its lowest form.", "eV": {"r²SCAN+rVV10": 0.4, "HSE06-D3(BJ)": 0.1, "rev-vdW-DF2": 0.27, "RPBE": 0.75, "ωB97M-V": 0.33}, "agreement": "The slab's 4 methods with dispersion agree on the sign, and span 0.30 eV, or 75% of r²SCAN+rVV10's value. RPBE, without dispersion, has the same sign as r²SCAN+rVV10.", "zero_point_term_to_add_eV": {"r²SCAN+rVV10": -0.05}}, {"quantity": "reaction energy before anything leaves", "definition": "The energy of the path's end less that of the reactants apart.", "eV": {"r²SCAN+rVV10": 0.14, "HSE06-D3(BJ)": -0.18, "rev-vdW-DF2": 0.03, "RPBE": 0.96, "ωB97M-V": 0.04}, "agreement": "The slab's 4 methods with dispersion disagree on the sign, and span 0.32 eV, or 229% of r²SCAN+rVV10's value. RPBE, without dispersion, has the same sign as r²SCAN+rVV10.", "zero_point_term_to_add_eV": {"r²SCAN+rVV10": -0.01}}, {"quantity": "desorption energy of what leaves", "definition": "The energy of the products apart less that of the path's end. It includes the surface's relaxation afterwards, and no barrier to it was searched for.", "eV": {"r²SCAN+rVV10": 0.25, "HSE06-D3(BJ)": 0.27, "rev-vdW-DF2": 0.24, "RPBE": -0.21, "ωB97M-V": 0.29}, "agreement": "The slab's 4 methods with dispersion agree on the sign, and span 0.05 eV, or 20% of r²SCAN+rVV10's value. RPBE, without dispersion, has the opposite sign to r²SCAN+rVV10.", "zero_point_term_to_add_eV": {"r²SCAN+rVV10": -0.04}}], "rate_constants": {"about": "log₁₀ of rates in s⁻¹ over one saddle at one site, by harmonic transition-state theory. Each takes its method's energies, and r²SCAN+rVV10's quantum vibrations of the atoms that the zero-point terms cover, with those under 50 cm⁻¹ raised to that. The spread is that of the methods with dispersion. It isn't the whole error, since tunnelling, other paths, anharmonic motion and the other atoms' entropy are left out. None is given where a barrier is too low for the theory, or from a molecule that the method binds by under 3kT. They haven't been checked against measurements, and aren't rates of growth or etching.", "tables": [{"of": "From the gas over saddle 2. It's for a free site and an ideal gas at 1 Torr, and holds while adsorbed molecules mostly desorb again. None is given where they would mostly fill the site.", "rates": [{"celsius": 400, "log10_per_second": {"r²SCAN+rVV10": -9.9, "HSE06-D3(BJ)": -8.4, "rev-vdW-DF2": -8.3, "RPBE": -16.6, "ωB97M-V": -10.6}, "spread_in_decades": 2.3}, {"celsius": 600, "log10_per_second": {"r²SCAN+rVV10": -6.9, "HSE06-D3(BJ)": -5.8, "rev-vdW-DF2": -5.6, "RPBE": -12.1, "ωB97M-V": -7.5}, "spread_in_decades": 1.9}, {"celsius": 800, "log10_per_second": {"r²SCAN+rVV10": -5.0, "HSE06-D3(BJ)": -4.1, "rev-vdW-DF2": -4.0, "RPBE": -9.2, "ωB97M-V": -5.5}, "spread_in_decades": 1.5}, {"celsius": 1000, "log10_per_second": {"r²SCAN+rVV10": -3.6, "HSE06-D3(BJ)": -2.9, "rev-vdW-DF2": -2.8, "RPBE": -7.2, "ωB97M-V": -4.1}, "spread_in_decades": 1.3}]}, {"of": "From the path's start over saddle 2. The molecule can desorb instead, so this doesn't rank gases by how readily they react.", "rates": [{"celsius": 400, "log10_per_second": {"r²SCAN+rVV10": -1.5, "HSE06-D3(BJ)": -1.0, "rev-vdW-DF2": 0.2, "RPBE": null, "ωB97M-V": -3.0}, "spread_in_decades": 3.2}, {"celsius": 600, "log10_per_second": {"r²SCAN+rVV10": 1.9, "HSE06-D3(BJ)": 2.3, "rev-vdW-DF2": 3.2, "RPBE": null, "ωB97M-V": 0.7}, "spread_in_decades": 2.5}, {"celsius": 800, "log10_per_second": {"r²SCAN+rVV10": 4.1, "HSE06-D3(BJ)": 4.4, "rev-vdW-DF2": 5.1, "RPBE": null, "ωB97M-V": 3.1}, "spread_in_decades": 2.0}, {"celsius": 1000, "log10_per_second": {"r²SCAN+rVV10": 5.5, "HSE06-D3(BJ)": 5.8, "rev-vdW-DF2": 6.4, "RPBE": null, "ωB97M-V": 4.7}, "spread_in_decades": 1.7}]}, {"of": "Backwards from the path's end over saddle 2. The molecule can desorb instead, so this doesn't rank gases by how readily they react.", "rates": [{"celsius": 400, "log10_per_second": {"r²SCAN+rVV10": 1.2, "HSE06-D3(BJ)": 0.3, "rev-vdW-DF2": 2.0, "RPBE": null, "ωB97M-V": -0.4}, "spread_in_decades": 2.4}, {"celsius": 600, "log10_per_second": {"r²SCAN+rVV10": null, "HSE06-D3(BJ)": 2.9, "rev-vdW-DF2": null, "RPBE": null, "ωB97M-V": 2.5}}]}]}, "states": {"about": "All of these are r²SCAN+rVV10's, unless a key names another method. An atom's number is its place in the cell, and a bonded neighbour is any atom within about 1.3 times the sum of the covalent radii, which at a saddle can be a mere contact. Energies count from the surface before the step, with any arriving gas far away. An imaginary wavenumber is from DFT's curvature along a direction that the optimiser's model gave, so its size is a lower limit. Stiff vibrations are the harmonic ones above 1300 cm⁻¹, of the atoms around the reacting bonds alone. Bader's charges are left out where their basins were doubtful, and on a slab with covalent bonds between like atoms, where their signs can mislead. Löwdin's are on another scale, and are too positive by the electrons that their orbitals miss, as their mean shows. A slab's gap and edges are those of the whole thin slab at its k-points, surface states and underside included, so they aren't the material's own. Those points omit Γ, so they can overstate even the slab's gap, and serve only to compare states. Where a molecule has no bound empty level, its LUMO is a state of its box. The dipole is the whole cell's, and is positive where its positive end is on top.", "in_order": [{"state": "the surface before the step", "is": "a minimum", "lengths_Å": {"Si23–H295": 1.49}, "stiff_vibrations_per_cm": [2156], "bonded_neighbours_Å": {"Si23": "H295 1.49, Si55 2.38, Si54 2.40, Si27 2.50", "H295": "Si23 1.49"}, "loewdin_charges_e": {"Si23": 0.17, "H295": -0.04, "mean of all atoms": 0.04}, "gap_eV": {"r²SCAN+rVV10": 1.42, "HSE06-D3(BJ)": 1.85}, "band_edges_from_the_vacuum_eV": {"r²SCAN+rVV10": {"highest_filled": -5.29, "lowest_empty": -3.87}, "HSE06-D3(BJ)": {"highest_filled": -5.52, "lowest_empty": -3.67}}, "dipole_e_Å": 0.47}, {"state": "the arriving gas", "is": "a molecule of SiCl₄", "lengths_Å": {"Si297–Cl298": 2.02}, "bonded_neighbours_Å": {"Si297": "Cl298 2.02, Cl299 2.02, Cl300 2.02, Cl301 2.02", "Cl298": "Si297 2.02"}, "loewdin_charges_e": {"Si297": 1.19, "Cl298": -0.2, "mean of all atoms": 0.08}, "homo_lumo_gap_eV": {"r²SCAN+rVV10": 7.08, "HSE06-D3(BJ)": 7.89}}, {"state": "the path's start", "is": "a minimum", "energy_eV": -0.37, "lengths_Å": {"Si297–Si23": 4.38, "Cl298–H295": 3.35, "Si297–Cl298": 2.03, "Si23–H295": 1.49}, "stiff_vibrations_per_cm": [2167], "bonded_neighbours_Å": {"Si23": "H295 1.49, Si55 2.38, Si54 2.39, Si27 2.51", "H295": "Si23 1.49", "Si297": "Cl300 2.02, Cl301 2.02, Cl298 2.03, Cl299 2.03", "Cl298": "Si297 2.03"}, "loewdin_charges_e": {"Si23": 0.17, "H295": -0.06, "Si297": 1.17, "Cl298": -0.19, "mean of all atoms": 0.04}, "gap_eV": {"r²SCAN+rVV10": 1.42, "HSE06-D3(BJ)": 1.86}, "dipole_e_Å": 0.53}, {"state": "saddle 1", "is": "a saddle", "energy_eV": 1.36, "lengths_Å": {"Si297–Si23": 3.14, "Cl298–H295": 2.65, "Si297–Cl298": 2.82, "Si23–H295": 1.73}, "angles_deg": {"Cl298–Si297–Si23": 66, "H295–Si23–Si297": 16, "Si297–Cl298–H295": 33, "Si23–H295–Cl298": 94}, "imaginary_wavenumber_per_cm": 128, "stiff_vibrations_per_cm": [1873], "bonded_neighbours_Å": {"Si23": "H295 1.73, Si55 2.34, Si54 2.37, Si27 2.48", "H295": "Si297 1.54, Si23 1.73", "Si297": "H295 1.54, Cl300 2.01, Cl299 2.02, Cl301 2.06", "Cl298": "Si27 2.61"}, "loewdin_charges_e": {"Si23": 0.27, "H295": -0.11, "Si297": 1.11, "Cl298": -0.45, "mean of all atoms": 0.04}, "gap_eV": {"r²SCAN+rVV10": 1.3, "HSE06-D3(BJ)": 1.74}, "dipole_e_Å": 0.25, "other_bonds_since_the_reactants": "Si27–Cl298 and H295–Si297 formed"}, {"state": "intermediate 1", "is": "a minimum", "energy_eV": 1.25, "lengths_Å": {"Si297–Si23": 3.3, "Cl298–H295": 2.89, "Si297–Cl298": 3.51, "Si23–H295": 1.86}, "other_bonds_since_the_reactants": "Si27–Cl298 and H295–Si297 formed"}, {"state": "saddle 2", "is": "a saddle", "energy_eV": 1.64, "lengths_Å": {"Si297–Si23": 2.79, "Cl298–H295": 1.95, "Si297–Cl298": 3.2, "Si23–H295": 1.77}, "angles_deg": {"Cl298–Si297–Si23": 66, "H295–Si23–Si297": 33, "Si297–Cl298–H295": 24, "Si23–H295–Cl298": 123}, "imaginary_wavenumber_per_cm": 496, "stiff_vibrations_per_cm": [1560], "bonded_neighbours_Å": {"Si23": "H295 1.77, Si55 2.37, Si54 2.39, Si27 2.48, Si297 2.79", "H295": "Si297 1.62, Si23 1.77", "Si297": "H295 1.62, Cl300 2.02, Cl299 2.02, Cl301 2.04, Si23 2.79", "Cl298": "none"}, "loewdin_charges_e": {"Si23": 0.2, "H295": 0.03, "Si297": 1.04, "Cl298": -0.5, "mean of all atoms": 0.04}, "gap_eV": {"r²SCAN+rVV10": 1.41, "HSE06-D3(BJ)": 1.84}, "dipole_e_Å": 0.24}, {"state": "the path's end", "is": "a minimum", "energy_eV": 0.14, "lengths_Å": {"Si297–Si23": 2.33, "Cl298–H295": 1.29, "Si297–Cl298": 3.98, "Si23–H295": 3.86}, "stiff_vibrations_per_cm": [2815], "bonded_neighbours_Å": {"Si23": "Si297 2.33, Si55 2.38, Si54 2.40, Si27 2.51", "H295": "Cl298 1.29", "Si297": "Cl300 2.05, Cl301 2.06, Cl299 2.08, Si23 2.33", "Cl298": "H295 1.29"}, "loewdin_charges_e": {"Si23": -0.01, "H295": 0.25, "Si297": 0.9, "Cl298": -0.18, "mean of all atoms": 0.04}, "gap_eV": {"r²SCAN+rVV10": 1.42, "HSE06-D3(BJ)": 1.85}, "dipole_e_Å": 0.3}, {"state": "the surface after the step", "is": "a minimum", "lengths_Å": {"Si297–Si23": 2.32}, "bonded_neighbours_Å": {"Si23": "Si297 2.32, Si55 2.39, Si54 2.40, Si27 2.50", "Si297": "Cl300 2.05, Cl301 2.05, Cl299 2.06, Si23 2.32"}, "loewdin_charges_e": {"Si23": 0.0, "Si297": 0.92, "mean of all atoms": 0.04}, "gap_eV": {"r²SCAN+rVV10": 1.42, "HSE06-D3(BJ)": 1.86}, "band_edges_from_the_vacuum_eV": {"r²SCAN+rVV10": {"highest_filled": -5.37, "lowest_empty": -3.95}, "HSE06-D3(BJ)": {"highest_filled": -5.61, "lowest_empty": -3.75}}, "dipole_e_Å": 0.25}, {"state": "the leaving gas", "is": "a molecule of HCl", "lengths_Å": {"Cl298–H295": 1.28}, "stiff_vibrations_per_cm": [2971], "bonded_neighbours_Å": {"H295": "Cl298 1.28", "Cl298": "H295 1.28"}, "loewdin_charges_e": {"H295": 0.28, "Cl298": -0.19, "mean of all atoms": 0.05}, "homo_lumo_gap_eV": {"r²SCAN+rVV10": 7.77, "HSE06-D3(BJ)": 8.29}}]}, "structures": {"about": "Positions in Å of the reacting groups and the atoms that hold them, with the vacuum along +z. The slab is periodic in its plane, so two bonded atoms may be printed a cell apart. The minima and saddles are r²SCAN+rVV10's.", "the path's start": "Si23 7.71 10.63 13.72; Si27 7.75 13.13 13.57; Si54 5.76 9.88 12.55; Si55 9.61 9.85 12.52; H295 7.72 10.12 15.13; Si297 7.47 11.76 17.95; Cl298 5.95 12.44 16.79; Cl299 9.26 12.12 17.06; Cl300 7.42 12.73 19.73; Cl301 7.26 9.78 18.24", "saddle 1": "Si23 7.72 10.73 13.41; Si27 7.67 13.19 13.71; Si54 5.71 9.84 12.52; Si55 9.67 9.78 12.51; H295 7.50 10.21 15.05; Si297 7.97 10.32 16.51; Cl298 6.27 12.45 15.77; Cl299 9.33 11.78 16.86; Cl300 6.57 10.01 17.92; Cl301 9.06 8.57 16.46", "saddle 2": "Si23 7.73 10.73 13.52; Si27 7.73 13.20 13.59; Si54 5.73 9.86 12.55; Si55 9.67 9.82 12.51; H295 7.20 10.82 15.21; Si297 7.95 9.69 16.10; Cl298 6.03 12.24 15.87; Cl299 9.11 10.86 17.25; Cl300 6.34 8.92 17.05; Cl301 9.06 8.09 15.47", "the path's end": "Si23 7.72 10.64 13.69; Si27 7.75 13.15 13.57; Si54 5.75 9.87 12.57; Si55 9.63 9.85 12.50; H295 6.81 12.39 17.00; Si297 7.98 9.70 15.81; Cl298 5.64 12.81 16.67; Cl299 8.86 11.08 17.09; Cl300 6.25 9.06 16.69; Cl301 9.24 8.08 15.75"}, "notes_on_the_results": {"doubts": ["Another proposed path, which might be lower, came to nothing in DFT. It reacted in another way first."]}, "run_times": ["relaxations with the learned potential PET-MAD and D3(BJ) (296 atoms): 41 s on 8 vCPUs (AMD EPYC).", "search for the step's paths with the learned potential PET-MAD and D3(BJ) (301 atoms): 14,771 s on 16 vCPUs (AMD EPYC).", "r²SCAN+rVV10 relaxation in our DFT code, with the learned potential PET-MAD choosing the steps, 4 runs (296 to 301 atoms): 240 to 474 s each on 16 vCPUs (AMD EPYC).", "a run of our DFT code that needed more memory, 11 runs (296 to 301 atoms): 124 to 353 s each on 16 vCPUs (AMD EPYC, Intel Xeon).", "r²SCAN+rVV10 single point in our DFT code, with a search for lower electronic states, 9 runs (296 to 301 atoms): 177 to 386 s each on 32 vCPUs (AMD EPYC, Intel Xeon).", "r²SCAN+rVV10 relaxation of a molecule in our DFT code, with the learned potential PET-MAD choosing the steps, 2 runs (2 to 5 atoms): 13 to 22 s each on 8 vCPUs (AMD EPYC, Intel Xeon).", "r²SCAN+rVV10 single point of a molecule in our DFT code, with a search for lower electronic states, 2 runs (2 to 5 atoms): 20 to 22 s each on 8 vCPUs (AMD EPYC, Intel Xeon).", "r²SCAN+rVV10 search for saddles and their ends in our DFT code, with the learned potential PET-MAD choosing the steps (301 atoms): 9,835 s on 16 vCPUs (AMD EPYC).", "rev-vdW-DF2 single point of a molecule in our DFT code, with a search for lower electronic states, 2 runs (2 to 5 atoms): 12 to 15 s each on 8 vCPUs (AMD EPYC).", "RPBE single point of a molecule in our DFT code, with a search for lower electronic states, 2 runs (2 to 5 atoms): 7 to 16 s each on 8 vCPUs (AMD EPYC, Intel Xeon).", "HSE06-D3(BJ) single point of a molecule in our DFT code, with a search for lower electronic states, 2 runs (2 to 5 atoms): 14 s each on 8 vCPUs (AMD EPYC).", "ωB97M-V single point of a molecule in our DFT code, with a search for lower electronic states, 2 runs (2 to 5 atoms): 34 to 73 s each on 8 vCPUs (AMD EPYC).", "rev-vdW-DF2 single point in our DFT code, with a search for lower electronic states (296 atoms): 146 s on 32 vCPUs (AMD EPYC).", "RPBE single point in our DFT code, with a search for lower electronic states (296 atoms): 172 s on 16 vCPUs (AMD EPYC).", "HSE06-D3(BJ) single point in our DFT code, with a search for lower electronic states (296 atoms): 45 s on one H200.", "ωB97M-V single point in our DFT code, with a search for lower electronic states (296 atoms): 269 s on one H200.", "rev-vdW-DF2 single points on 5 structures in our DFT code, with a search for lower electronic states (301 atoms): 790 s on 32 vCPUs (AMD EPYC).", "RPBE single points on 5 structures in our DFT code, with a search for lower electronic states (301 atoms): 2,545 s on 16 vCPUs (AMD EPYC).", "HSE06-D3(BJ) single points on 5 structures in our DFT code, with a search for lower electronic states (301 atoms): 248 s on one H200.", "ωB97M-V single points on 5 structures in our DFT code, with a search for lower electronic states (301 atoms): 1,280 s on one H200.", "r²SCAN+rVV10 force constants by finite differences in our DFT code, 6 runs (296 to 301 atoms): 1,034 to 5,230 s each on 16 vCPUs (AMD EPYC, Intel Xeon).", "r²SCAN+rVV10 force constants by finite differences in our DFT code, 2 runs (2 to 5 atoms): 50 to 76 s each on 8 vCPUs (AMD EPYC, Intel Xeon)."]}